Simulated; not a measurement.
{"material": "amorphous Si oxynitride with 5% N", "nominal_atomic_percent": {"N": 3.31, "O": 62.81, "Si": 33.88}, "how_its_cells_were_made": "The learned potential PET-MAD-S 1.6 cooled 6 melts of about 100 atoms (starting temperature 4500 K) at 99 K/ps, with its pressure corrected to DFT's, to 45% of their starting temperature, and then to 300 K in a few ps. VASP, in r²SCAN+rVV10 without spin, then relaxed each glass's atoms and volume at 0 K. Springs kept the hot anions from pairing. So fast a quench leaves more disorder than a real glass has, and the composition may really crystallise or unmix.", "cell": "Number 2 of 6. One cell's values scatter about the glass's.", "atoms_in_the_cell": {"N": 2, "O": 63, "Si": 33}, "structure": {"method": "A learned potential's quench, last relaxed in r²SCAN+rVV10 by our DFT code.", "cubic_cell_side_angstrom": 11.279, "positions_angstrom": {"N": [[1.97, 9.54, 9.08], [6.22, 7.4, 0.84]], "O": [[9.93, 4.46, 1.51], [1.68, 4.22, 9.05], [2.02, 6.8, 9.33], [10.1, 8.84, 3.19], [9.27, 8.44, 5.4], [8.46, 2.94, 7.85], [10.91, 10.39, 10.11], [5.89, 9.79, 11.04], [10.63, 0.82, 3.84], [9.97, 5.07, 5.98], [5.73, 3.57, 3.53], [9.7, 5.41, 8.72], [9.85, 1.9, 6.05], [1.1, 1.39, 1.97], [6.97, 7.75, 9.67], [7.82, 0.5, 6.82], [7.07, 10.13, 8.65], [10.45, 7.28, 7.19], [1.87, 8.2, 0.21], [7.9, 6.37, 7.15], [8.41, 3.93, 3.68], [1.33, 9.3, 2.41], [3.21, 5.25, 7.16], [6.78, 2.67, 9.74], [0.95, 5.72, 4.46], [1.7, 0.51, 10.84], [0.56, 9.3, 6.59], [7.25, 2.52, 5.46], [9.78, 1.92, 1.54], [4.44, 3.81, 9.97], [10.27, 7.87, 9.61], [7.61, 5.61, 1.97], [2.36, 6.94, 2.55], [8.53, 9.56, 10.77], [4.72, 4.36, 1.28], [3.98, 8.84, 1.57], [10.61, 8.47, 0.73], [5.35, 6.19, 3.11], [0.96, 4.13, 6.58], [6.55, 5.23, 10.4], [2.68, 10.87, 6.85], [2.99, 2.55, 0.5], [6.05, 4.54, 7.94], [3.26, 4.67, 3.48], [7.52, 7.85, 3.37], [0.4, 2.91, 0.03], [9.59, 6.31, 3.51], [3.28, 6.79, 5.01], [2.56, 5.12, 0.04], [1.08, 1.31, 5.74], [8.74, 0.77, 9.23], [6.64, 5.06, 5.4], [4.12, 8.07, 10.31], [10.58, 10.8, 1.6], [9.5, 9.89, 7.6], [5.26, 6.79, 6.82], [11.22, 3.33, 4.37], [9.23, 3.1, 10.5], [2.73, 2.43, 7.42], [0.92, 0.67, 8.36], [2.98, 8.11, 7.12], [0.05, 5.66, 10.68], [8.75, 6.38, 11.04]], "Si": [[10.15, 3.15, 0.55], [1.07, 10.92, 9.62], [0.12, 4.63, 5.32], [1.55, 5.44, 10.1], [6.65, 6.85, 2.39], [2.52, 8.19, 10.0], [4.76, 4.68, 2.86], [2.43, 8.32, 1.72], [10.84, 0.95, 2.26], [5.01, 8.53, 0.33], [1.9, 1.03, 7.1], [3.68, 3.96, 0.12], [8.96, 5.06, 2.65], [6.45, 5.69, 6.87], [10.27, 8.79, 6.67], [8.33, 2.0, 6.52], [11.03, 9.33, 2.01], [8.34, 10.93, 8.08], [2.23, 4.0, 7.55], [7.15, 6.63, 10.85], [9.47, 6.0, 7.23], [5.96, 4.05, 9.48], [2.04, 9.43, 7.34], [1.56, 1.84, 0.48], [10.08, 9.11, 10.62], [7.02, 3.78, 4.5], [10.01, 6.32, 10.02], [3.65, 6.73, 6.57], [8.34, 2.35, 9.37], [11.05, 1.84, 5.0], [2.43, 6.03, 3.87], [9.09, 7.83, 3.9], [7.1, 9.33, 10.04]]}}, "density": {"method": "The volume that VASP's r²SCAN+rVV10 gave after the learned potential's quench.", "known_error": "It was 4% from the measured density (root mean square) in 45 oxide glasses and dense films.", "caution": "Some of these results are doubtful; see the notes after them.", "g_per_cm3": 2.27, "notes_on_the_results": {"caution": ["In this cell, 8.9% of the volume lies over 2.2 Å from any atom, where another cell of this glass has 2%. Such holes can put the density, the conductivity and the dielectric constants far under a dense film's."]}}, "thermal_conductivity": {"method": "Calculated by the harmonic theory of Allen and Feldman, in r²SCAN+rVV10 without spin, by our plane-wave PAW DFT code. That relaxed the cell's atoms again at its volume, to 0.003 eV/Å, and found its force constants by perturbation theory, at 500 eV and Γ. They were interpolated to 4×4×4 wavevectors, with the long-ranged forces of the Born charges. A mode's diffusivity sums its couplings to the others by the heat flux, and we gave that sum's delta function a Gaussian's standard deviation of 1.6 meV, which is four spacings of the lower half of the modes. The modes have Bose–Einstein statistics, and the structure is frozen at every temperature. Anharmonicity, the long free paths of sound waves, any electrons' heat and a film's interfaces are left out.", "known_error": "It usually reads low, and it failed its check on films. For about 55 bulk oxide glasses at room temperature, it gave a median 0.8 of the measured value, and 0.65 to 1.1 for eight in ten. About a quarter of those were measured as diffusivities, which we multiplied by our own heat capacities. For 19 oxide and nitride films the median was 0.8 too, but that range was 0.5 to 1.6, and it predicted the changes between one laboratory's films no better than assuming none. In–Zn and In–Ga–Zn oxides read 0.45 to 0.75, and no oxide of Hf or Zr could be checked. Other temperatures are nearly unchecked, and the cold values can be much lower still, as Si₃N₄'s was at 100 K.", "at_300_k_w_per_m_k": 0.949, "along_x_y_and_z_at_300_k_w_per_m_k": [0.974, 0.918, 0.955], "by_temperature_w_per_m_k": {"100 K": 0.447, "150 K": 0.637, "200 K": 0.774, "250 K": 0.874, "300 K": 0.949, "400 K": 1.05, "500 K": 1.12, "600 K": 1.16}}, "dielectric_response": {"method": "Perturbation theory in r²SCAN+rVV10 by our DFT code, on a shifted 2×2×2 mesh, with the ions' part from the harmonic modes at Γ. One soft mode can dominate that part in a cell.", "known_error": "These weren't themselves checked against measurements. In 356 oxide cells both constants were a median 2% above those of a method in VASP, whose static constant erred by about 25% against measured oxides. That one was 1.6 to 1.8 times too high for five of nine films with much La or Zr, and only 0.4 to 0.6 of the four highest measured constants, those of Nb₂O₅, SrTa₂O₆, LaLuO₃ and a bismuth borate.", "electronic_dielectric_constant": 2.19, "static_dielectric_constant": 3.94, "mean_born_charges_e": {"N": -1.94, "O": -1.61, "Si": 3.2}}, "run_times": ["r²SCAN+rVV10 relaxation, perturbation theory with a field and Allen–Feldman sums in our DFT code (98 atoms): 660 s on 16 vCPUs (AMD EPYC)."]}